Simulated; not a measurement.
{"formula": "Pd5Cu", "space_group": "C2/m", "property": "Bader charges", "method": {"name": "r²SCAN, with Bader's analysis of the density", "program": "our DFT code", "known_error": "In our tests on over 100 crystals, our DFT code's and VASP's mean charges of an element differed by 0.01 e in the median, and by about 0.3 e at most, in perchlorates, where our DFT code's match a calculation with all the electrons."}, "notes": ["A Bader charge is not an oxidation state: in a salt it's usually smaller, and in an alloy it also counts how the atoms share the space.", "Our own script averages the atoms' charges, and gives any maximum of the density on a bond between two like atoms of a non-metal or metalloid to those atoms.", "Electrons between the atoms, as in an electride, count as an atom's unless the density has a maximum there."], "caution": "The crystal's structure or ground state is in some doubt; see the notes after the results.", "structure": {"cell": {"a": 4.734, "b": 8.219, "c": 4.726, "beta": 109.37}, "sites": [["Pd", "2a", 0, 0, 0], ["Pd", "4g", 0, 0.336, 0], ["Pd", "4h", 0, 0.1664, 0.5], ["Cu", "2d", 0, 0.5, 0.5]], "relaxed_in": "r²SCAN", "starting_structure": "a calculated one from the Alexandria database"}, "values": {"mean_charges_e": {"Pd": -0.06, "Cu": 0.3}, "mean_basin_volumes_Å3": {"Pd": 15.1, "Cu": 11.3}}, "ground_state": {"method": "r²SCAN", "program": "our DFT code", "energy_above_hull_meV_per_atom": 11, "magnetic_order": "ferromagnetic"}, "notes_on_the_results": {"notes": ["The remaining notes are on the crystal's structure and ground state.", "Another structure of this formula, one from Alexandria in space group Cmmm, lies 10 meV per atom below the crystal.", "DFT often gives a metal weak moments that the real one lacks, so this one's may not be real."]}, "run_times": {"this_property": ["Our DFT code, r²SCAN single point with Bader charges (6 atoms, 972 k-points, spin-polarised): 43 s on 16 vCPUs (AMD EPYC)."]}}